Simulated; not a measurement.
{"title": "PH₂C(CH₃)₃(g) → PHC(CH₃)₃* + H*, at an adatom and the nearest rest atom (bare Ge and bare Ge) on Ge(111)-2×2 with adatoms", "sort": "dissociative adsorption", "process": "epitaxy on Ge from the vapour, or its doping, pretreatment or contamination", "equation": "PH₂C(CH₃)₃(g) → PHC(CH₃)₃* + H*", "surface": "Ge(111)-2×2 with adatoms: one adatom over a second-layer atom (the T4 site) and one rest atom in each 2×2 unit, as a model of the clean face's larger reconstruction. It is clean. The site is an adatom and the nearest rest atom (Ge and Ge), which are bare. In the equation, * marks a group on the surface.", "molecules": ["tert-butylphosphine"], "series": [{"series": "dissociative adsorption, as the reaction changes (crystal: Ge; face: (111)-2×2 with adatoms; cover of the other sites: none; at an adatom and the nearest rest atom (bare Ge and bare Ge))", "what_changes": "the reaction", "here": "PH₂C(CH₃)₃(g) → PHC(CH₃)₃* + H*"}, {"series": "dissociative adsorption, as the crystal changes (reaction: PH₂C(CH₃)₃(g) → PHC(CH₃)₃* + H*; face: (111)-2×2 with adatoms; cover of the other sites: none; site: an adatom and the nearest rest atom)", "what_changes": "the crystal", "here": "Ge, at an adatom and the nearest rest atom (bare Ge and bare Ge)"}, {"series": "dissociative adsorption, as the face changes (reaction: PH₂C(CH₃)₃(g) → PHC(CH₃)₃* + H*; crystal: Ge; cover of the other sites: none)", "what_changes": "the face", "here": "(111)-2×2 with adatoms, at an adatom and the nearest rest atom (bare Ge and bare Ge)"}], "method": {"slab": "The slab has 8 atomic layers, and was built at the bulk's r²SCAN+rVV10 lattice constants. Its lowest two layers are held, as is the underside's ending of H. The top's reconstruction and cover were chosen, and weren't tested against others. For this record DFT relaxed all but the 36 held atoms of the slab's 111 (Ge₉₉H₁₂), in a periodic cell of 13.86 by 13.86 Å at 60° (1.66 nm²) that is 32.5 Å high.", "dft": "Plane-wave PAW DFT in our DFT code, with a cutoff of 510 eV (around which the plane waves fade out), a 2×2 mesh of k-points shifted from Γ by 0.5 and 0.5 of a step, Gaussian smearing of 0.02 eV and a dipole correction. Each gas is one molecule in a box, at the same cutoff. Structures were converged on r²SCAN+rVV10's own forces, to 0.03 eV/Å unless a doubt says otherwise, by our optimiser, in which a learned potential only chooses the next point. Each energy is then a single point with a search for lower electronic states, magnetic ones included. The values in HSE06-D3(BJ), rev-vdW-DF2 and RPBE are such single points on r²SCAN+rVV10's structures, and not those methods' own minima or saddles. RPBE has no dispersion term, so can put a state that dispersion binds, as it does a large adsorbed molecule, far too high.", "search": "Paths were searched with the potential PET-MAD (PET-MAD-S 1.6, learned from r²SCAN without spin), with D3(BJ) added. From 4 choices of reacting atoms it relaxed 105 poses with the bonds half made, tried to climb from 16 of them to saddles, and drove the bonds from 10 other starts, and found 25 paths, repeats included. The choices were of these sorts: PHC(CH₃)₃ goes to the Ge adatom and H to the Ge rest atom; PHC(CH₃)₃ goes to the Ge rest atom and H to the Ge adatom. 3 of the lowest paths were then tried in DFT. The record gives one that runs downhill from the gas if there is one, and otherwise the lowest, preferring those without side reactions. Each saddle has a negative curvature in DFT, and was followed down on both sides. A lower path, or another reaction altogether, may exist. Any barrier between the gas and the path's start wasn't searched for in DFT.", "zero_point_terms": "They are harmonic, from the vibrations of 15 atoms at and around the reacting bonds, with all the others held. Each is for r²SCAN+rVV10's own states, and needn't suit a method whose value is between others. None is given for a value whose free molecule isn't wholly among those atoms.", "warnings": "The optimiser's points go through the program's interface for dynamics, which can warn of a trajectory's energy whenever the search jumps to an unrelated structure. A real change of electronic state at a given structure shows against its single point, and is then listed as a doubt."}, "known_errors": ["This sort of step missed our check against measurements. Against 3 measured activation energies of hydrides' and HCl's sticking on Si(001) and Ge(001), with zero-point terms added and the lowest of our mechanisms for each, r²SCAN+rVV10 was off by 0.33 eV on average (98% of their mean size), and too low in each. On the same structures the error was 0.26 eV (77%) in HSE06-D3(BJ), 0.21 eV (62%) in rev-vdW-DF2, 0.19 eV (57%) in RPBE. An apparent activation energy of sticking is only a rough measure of the saddle's energy from the gas.", "In 94 random steps of this kind, a second search with two to four times the tries found a path more than 0.1 eV lower, or one with no barrier, in 6, where barriers averaged 1.0 eV. Six slower ones hadn't ended, and neither search can find a mechanism that wasn't among its routes.", "On our structures, mostly of non-metals, VASP's single points repeated 133 of r²SCAN+rVV10's barriers to 0.008 eV on average (1% of their mean size), and 159 reaction energies to 0.012 eV (1%). A finer k-mesh moved such values by under 0.01 eV on average (under 1%), and by 0.17 eV at most.", "Energies are electronic ones, extrapolated to no smearing, with no zero-point, thermal or entropy terms and no spin–orbit coupling. They hold for this slab and coverage, and the slab's size wasn't varied for this case."], "reacting_bonds": {"site_and_mechanism": "PHC(CH₃)₃ goes to the Ge rest atom and H to the Ge adatom", "bonds_to_form": ["P112–Ge3", "H126–Ge110"], "bonds_to_break": ["P112–H126"], "bonds_free_to_break_or_stay": ["Ge110–Ge4"]}, "outcome": "One saddle was found on the path.", "values": [{"quantity": "barrier", "definition": "The energy of the saddle less that of the path's start.", "eV": {"r²SCAN+rVV10": 0.46, "HSE06-D3(BJ)": 0.59, "rev-vdW-DF2": 0.46, "RPBE": 0.5}, "agreement": "The slab's 3 methods with dispersion span 0.13 eV, or 28% of r²SCAN+rVV10's value.", "zero_point_term_to_add_eV": {"r²SCAN+rVV10": -0.12}}, {"quantity": "saddle's energy from the gas", "definition": "The energy of the saddle less that of the reactants apart. It's negative where the saddle lies below the gas's level.", "eV": {"r²SCAN+rVV10": -0.37, "HSE06-D3(BJ)": -0.49, "rev-vdW-DF2": -0.16, "RPBE": 0.69}, "agreement": "The slab's 3 methods with dispersion agree on the sign, and span 0.33 eV, or 89% of r²SCAN+rVV10's value. RPBE, without dispersion, has the opposite sign to r²SCAN+rVV10."}, {"quantity": "reverse barrier", "definition": "The energy of the saddle less that of the path's end.", "eV": {"r²SCAN+rVV10": 0.7, "HSE06-D3(BJ)": 0.81, "rev-vdW-DF2": 0.57, "RPBE": 0.66}, "agreement": "The slab's 3 methods with dispersion span 0.24 eV, or 34% of r²SCAN+rVV10's value.", "zero_point_term_to_add_eV": {"r²SCAN+rVV10": -0.07}}, {"quantity": "largest rise", "definition": "Each method's own largest rise from one state to a later one, between the reactants and the products, among the states that it calculated. In r²SCAN+rVV10 it's from the path's start to the saddle.", "eV": {"r²SCAN+rVV10": 0.46, "HSE06-D3(BJ)": 0.59, "rev-vdW-DF2": 0.46, "RPBE": 0.69}, "agreement": "The slab's 3 methods with dispersion span 0.13 eV, or 28% of r²SCAN+rVV10's value.", "zero_point_term_to_add_eV": {"r²SCAN+rVV10": -0.12}}, {"quantity": "adsorption energy", "definition": "The energy of the path's start less that of the reactants apart. It's negative where the gas binds. In that state Ge3–P112 formed already, though none of the step's bonds has parted. Only places near the reacting sites were searched.", "eV": {"r²SCAN+rVV10": -0.82, "HSE06-D3(BJ)": -1.08, "rev-vdW-DF2": -0.61, "RPBE": 0.19}, "agreement": "The slab's 3 methods with dispersion agree on the sign, and span 0.47 eV, or 57% of r²SCAN+rVV10's value. RPBE, without dispersion, has the opposite sign to r²SCAN+rVV10."}, {"quantity": "reaction energy", "definition": "The energy of the path's end less that of the reactants apart. It's negative where the step releases energy. The product is the minimum in which this path ends, and may not be the lowest.", "eV": {"r²SCAN+rVV10": -1.06, "HSE06-D3(BJ)": -1.3, "rev-vdW-DF2": -0.73, "RPBE": 0.03}, "agreement": "The slab's 3 methods with dispersion agree on the sign, and span 0.57 eV, or 54% of r²SCAN+rVV10's value."}, {"quantity": "reaction energy to the lowest product found", "definition": "The same equation's energy, to the lowest product of a separate search over sites and conformers, which a learned potential proposed and DFT relaxed. No path to that product was calculated. This case's series take this value. Its route or site, before it relaxed: PHC(CH₃)₃ goes to the Ge adatom and H to the Ge rest atom. In it Ge3 is bonded to H126, Ge15, Ge14 and Ge17; Ge110 is bonded to P112, Ge2, Ge6, Ge4 and Ge16; P112 is bonded to H127, C113 and Ge110; H126 is bonded to Ge3.", "eV": {"r²SCAN+rVV10": -1.13, "HSE06-D3(BJ)": -1.28, "rev-vdW-DF2": -0.77, "RPBE": -0.29}, "agreement": "The slab's 3 methods with dispersion agree on the sign, and span 0.51 eV, or 45% of r²SCAN+rVV10's value. RPBE, without dispersion, has the same sign as r²SCAN+rVV10."}], "rate_constants": {"about": "log₁₀ of rates in s⁻¹ over one saddle at one site, by harmonic transition-state theory. Each takes its method's energies, and r²SCAN+rVV10's quantum vibrations of the atoms that the zero-point terms cover, with those under 50 cm⁻¹ raised to that. The spread is that of the methods with dispersion. It isn't the whole error, since tunnelling, other paths, anharmonic motion and the other atoms' entropy are left out. None is given where a barrier is too low for the theory, or from a molecule that the method binds by under 3kT. They haven't been checked against measurements, and aren't rates of growth or etching.", "tables": [{"of": "From the path's start over the saddle. The molecule can desorb instead, so this doesn't rank gases by how readily they react.", "rates": [{"celsius": 300, "log10_per_second": {"r²SCAN+rVV10": 9.7, "HSE06-D3(BJ)": 8.5, "rev-vdW-DF2": 9.7, "RPBE": null}, "spread_in_decades": 1.2}, {"celsius": 400, "log10_per_second": {"r²SCAN+rVV10": 10.2, "HSE06-D3(BJ)": 9.2, "rev-vdW-DF2": 10.2, "RPBE": null}, "spread_in_decades": 1.0}, {"celsius": 500, "log10_per_second": {"r²SCAN+rVV10": 10.5, "HSE06-D3(BJ)": 9.7, "rev-vdW-DF2": 10.5, "RPBE": null}, "spread_in_decades": 0.8}]}, {"of": "Backwards from the path's end over the saddle.", "rates": [{"celsius": 300, "log10_per_second": {"r²SCAN+rVV10": 7.4, "HSE06-D3(BJ)": 6.4, "rev-vdW-DF2": 8.5, "RPBE": 7.7}, "spread_in_decades": 2.1}, {"celsius": 400, "log10_per_second": {"r²SCAN+rVV10": 8.3, "HSE06-D3(BJ)": 7.4, "rev-vdW-DF2": 9.2, "RPBE": 8.5}, "spread_in_decades": 1.8}, {"celsius": 500, "log10_per_second": {"r²SCAN+rVV10": 8.9, "HSE06-D3(BJ)": 8.2, "rev-vdW-DF2": 9.7, "RPBE": 9.1}, "spread_in_decades": 1.5}]}]}, "states": {"about": "All of these are r²SCAN+rVV10's, unless a key names another method. An atom's number is its place in the cell, and a bonded neighbour is any atom within about 1.3 times the sum of the covalent radii, which at a saddle can be a mere contact. Energies count from the surface before the step, with any arriving gas far away. An imaginary wavenumber is from DFT's curvature along a direction that the optimiser's model gave, so its size is a lower limit. Stiff vibrations are the harmonic ones above 1300 cm⁻¹, of the atoms around the reacting bonds alone. Bader's charges are left out where their basins were doubtful, and on a slab with covalent bonds between like atoms, where their signs can mislead. Löwdin's are on another scale, and are too positive by the electrons that their orbitals miss, as their mean shows. A slab's gap and edges are those of the whole thin slab at its k-points, surface states and underside included, so they aren't the material's own. Those points omit Γ, so they can overstate even the slab's gap, and serve only to compare states. Where a molecule has no bound empty level, its LUMO is a state of its box. The dipole is the whole cell's, and is positive where its positive end is on top.", "in_order": [{"state": "the surface before the step", "is": "a minimum", "lengths_Å": {"Ge110–Ge4": 2.63}, "bonded_neighbours_Å": {"Ge3": "Ge14 2.48, Ge17 2.48, Ge15 2.48", "Ge4": "Ge16 2.49, Ge13 2.50, Ge18 2.50, Ge110 2.63", "Ge110": "Ge16 2.59, Ge2 2.62, Ge4 2.63, Ge6 2.63"}, "loewdin_charges_e": {"Ge3": -0.09, "Ge4": 0.03, "Ge110": 0.11, "mean of all atoms": 0.03}, "gap_eV": {"r²SCAN+rVV10": 0.6, "HSE06-D3(BJ)": 0.87}, "band_edges_from_the_vacuum_eV": {"r²SCAN+rVV10": {"highest_filled": -4.81, "lowest_empty": -4.21}, "HSE06-D3(BJ)": {"highest_filled": -4.88, "lowest_empty": -4.0}}, "dipole_e_Å": -0.27}, {"state": "the arriving gas", "is": "a molecule of PC₄H₁₁", "lengths_Å": {"P112–H126": 1.42}, "stiff_vibrations_per_cm": [2367, 2375], "bonded_neighbours_Å": {"P112": "H127 1.42, H126 1.42, C113 1.88", "H126": "P112 1.42"}, "loewdin_charges_e": {"P112": 0.2, "H126": 0.01, "mean of all atoms": 0.03}, "homo_lumo_gap_eV": {"r²SCAN+rVV10": 5.8, "HSE06-D3(BJ)": 6.06}}, {"state": "the path's start", "is": "a minimum", "energy_eV": -0.82, "lengths_Å": {"P112–Ge3": 2.36, "H126–Ge110": 2.97, "P112–H126": 1.41, "Ge110–Ge4": 2.7}, "stiff_vibrations_per_cm": [2374, 2414], "bonded_neighbours_Å": {"Ge3": "P112 2.36, Ge17 2.45, Ge15 2.45, Ge14 2.46", "Ge4": "Ge16 2.47, Ge13 2.51, Ge18 2.52, Ge110 2.70", "Ge110": "Ge4 2.70, Ge6 2.72, Ge2 2.72", "P112": "H127 1.41, H126 1.41, C113 1.84, Ge3 2.36", "H126": "P112 1.41"}, "loewdin_charges_e": {"Ge3": 0.04, "Ge4": -0.03, "Ge110": -0.03, "P112": 0.6, "H126": 0.05, "mean of all atoms": 0.03}, "gap_eV": {"r²SCAN+rVV10": 0.27, "HSE06-D3(BJ)": 0.49}, "dipole_e_Å": 0.47}, {"state": "the saddle", "is": "a saddle", "energy_eV": -0.37, "lengths_Å": {"P112–Ge3": 2.39, "H126–Ge110": 1.75, "P112–H126": 1.83, "Ge110–Ge4": 2.81}, "angles_deg": {"H126–P112–Ge3": 133, "P112–H126–Ge110": 128, "Ge4–Ge110–H126": 177}, "imaginary_wavenumber_per_cm": 742, "stiff_vibrations_per_cm": [2376], "bonded_neighbours_Å": {"Ge3": "P112 2.39, Ge17 2.43, Ge14 2.43, Ge15 2.47", "Ge4": "Ge16 2.47, Ge13 2.52, Ge18 2.53, Ge110 2.81", "Ge110": "H126 1.75, Ge2 2.60, Ge6 2.62, Ge4 2.81, Ge16 2.94", "P112": "H127 1.42, H126 1.83, C113 1.87, Ge3 2.39", "H126": "Ge110 1.75, P112 1.83"}, "loewdin_charges_e": {"Ge3": 0.04, "Ge4": -0.03, "Ge110": 0.08, "P112": 0.39, "H126": -0.03, "mean of all atoms": 0.03}, "gap_eV": {"r²SCAN+rVV10": 0.5, "HSE06-D3(BJ)": 0.77}, "dipole_e_Å": 0.24}, {"state": "the path's end", "is": "a minimum", "energy_eV": -1.06, "lengths_Å": {"P112–Ge3": 2.34, "H126–Ge110": 1.55, "P112–H126": 4.02, "Ge110–Ge4": 2.6}, "stiff_vibrations_per_cm": [1958, 2334], "bonded_neighbours_Å": {"Ge3": "P112 2.34, Ge17 2.44, Ge14 2.44, Ge15 2.45", "Ge4": "Ge16 2.47, Ge13 2.52, Ge18 2.52, Ge110 2.60", "Ge110": "H126 1.55, Ge2 2.58, Ge6 2.58, Ge4 2.60, Ge16 2.90", "P112": "H127 1.43, C113 1.88, Ge3 2.34", "H126": "Ge110 1.55"}, "loewdin_charges_e": {"Ge3": 0.07, "Ge4": -0.01, "Ge110": 0.17, "P112": 0.18, "H126": -0.03, "mean of all atoms": 0.03}, "gap_eV": {"r²SCAN+rVV10": 0.52, "HSE06-D3(BJ)": 0.78}, "dipole_e_Å": 0.04}]}, "structures": {"about": "Positions in Å of the reacting groups and the atoms that hold them, with the vacuum along +z. The slab is periodic in its plane, so two bonded atoms may be printed a cell apart. The minima and saddles are r²SCAN+rVV10's.", "the path's start": "Ge2 9.39 0.17 18.24; Ge3 5.80 1.99 17.97; Ge4 12.47 2.00 18.26; Ge6 9.39 3.83 18.27; Ge13 13.69 -0.08 17.54; Ge14 7.03 -0.05 17.39; Ge15 3.41 2.00 17.46; Ge16 10.38 2.01 16.94; Ge17 7.02 4.05 17.47; Ge18 13.69 4.08 17.54; Ge110 10.41 1.99 19.99; P112 6.14 1.54 20.27; C113 5.58 2.55 21.70; C114 4.06 2.67 21.63; H115 3.70 3.26 22.48; H116 3.73 3.18 20.72; H117 3.57 1.69 21.67; C118 6.01 1.84 22.98; H119 5.70 2.43 23.85; H120 5.55 0.85 23.07; H121 7.10 1.72 23.03; C122 6.25 3.92 21.60; H123 5.94 4.54 22.44; H124 7.34 3.84 21.62; H125 5.97 4.44 20.68; H126 7.53 1.38 20.46; H127 5.65 0.24 20.53", "the saddle": "Ge2 9.32 0.17 18.10; Ge3 5.85 1.99 18.20; Ge4 12.46 2.00 18.25; Ge6 9.32 3.83 18.14; Ge13 13.69 -0.09 17.55; Ge14 6.96 -0.01 17.36; Ge15 3.47 2.00 17.54; Ge16 10.40 2.01 16.88; Ge17 6.95 4.01 17.40; Ge18 13.70 4.09 17.56; Ge110 10.12 1.97 19.80; P112 6.94 1.80 20.31; C113 6.16 2.77 21.70; C114 4.63 2.72 21.60; H115 4.19 3.27 22.44; H116 4.28 3.18 20.68; H117 4.26 1.69 21.63; C118 6.62 2.16 23.02; H119 6.23 2.75 23.85; H120 6.27 1.14 23.14; H121 7.71 2.16 23.10; C122 6.66 4.22 21.58; H123 6.23 4.82 22.39; H124 7.75 4.27 21.65; H125 6.36 4.67 20.63; H126 8.70 1.90 20.83; H127 6.61 0.47 20.70", "the path's end": "Ge2 9.38 0.20 18.10; Ge3 5.79 1.98 18.28; Ge4 12.46 2.00 18.13; Ge6 9.38 3.80 18.13; Ge13 13.71 -0.10 17.54; Ge14 6.97 0.02 17.43; Ge15 3.47 2.00 17.50; Ge16 10.40 2.01 16.77; Ge17 6.96 3.98 17.50; Ge18 13.71 4.11 17.54; Ge110 10.36 1.99 19.67; P112 6.40 1.52 20.49; C113 5.34 2.47 21.72; C114 3.85 2.42 21.40; H115 3.28 2.94 22.18; H116 3.63 2.91 20.45; H117 3.48 1.39 21.35; C118 5.60 1.80 23.08; H119 5.06 2.35 23.86; H120 5.25 0.77 23.09; H121 6.66 1.81 23.33; C122 5.85 3.91 21.75; H123 5.29 4.49 22.49; H124 6.91 3.95 22.01; H125 5.72 4.39 20.78; H126 10.33 1.98 21.23; H127 5.67 0.29 20.52"}, "run_times": ["relaxations with the learned potential PET-MAD and D3(BJ) (111 atoms): 57 s on 8 vCPUs (AMD EPYC).", "search for the step's paths with the learned potential PET-MAD and D3(BJ) (127 atoms): 2,344 s on 16 vCPUs (AMD EPYC).", "r²SCAN+rVV10 relaxation in our DFT code, with the learned potential PET-MAD choosing the steps, 6 runs (111 to 127 atoms): 125 to 886 s each on 16 vCPUs (AMD EPYC).", "r²SCAN+rVV10 single point in our DFT code, with a search for lower electronic states, 9 runs (111 to 127 atoms): 615 to 5,668 s each on 16 vCPUs (AMD EPYC, Intel Xeon).", "r²SCAN+rVV10 relaxation of a molecule in our DFT code, with the learned potential PET-MAD choosing the steps (16 atoms): 19 s on 8 vCPUs (AMD EPYC).", "r²SCAN+rVV10 single point of a molecule in our DFT code, with a search for lower electronic states (16 atoms): 26 s on 8 vCPUs (AMD EPYC).", "r²SCAN+rVV10 search for saddles and their ends in our DFT code, with the learned potential PET-MAD choosing the steps (127 atoms): 2,123 s on 16 vCPUs (AMD EPYC).", "r²SCAN+rVV10 relaxation in our DFT code, with the learned potential PET-MAD choosing the steps (127 atoms): 575 s on 32 vCPUs (Intel Xeon).", "r²SCAN+rVV10 single point in our DFT code, with a search for lower electronic states (127 atoms): 944 s on 32 vCPUs (Intel Xeon).", "search for the lowest product with the learned potential PET-MAD and D3(BJ) (127 atoms): 310 s on 16 vCPUs (Intel Xeon).", "rev-vdW-DF2 single point in our DFT code, with a search for lower electronic states, 2 runs (111 to 127 atoms): 528 to 736 s each on 16 vCPUs (AMD EPYC, Intel Xeon).", "RPBE single point in our DFT code, with a search for lower electronic states, 2 runs (111 to 127 atoms): 511 to 1,176 s each on 16 vCPUs (Intel Xeon, Intel Xeon 6975P-C).", "HSE06-D3(BJ) single point in our DFT code, with a search for lower electronic states (127 atoms): 49 s on one H100.", "rev-vdW-DF2 single point of a molecule in our DFT code, with a search for lower electronic states (16 atoms): 16 s on 8 vCPUs (AMD EPYC).", "RPBE single point of a molecule in our DFT code, with a search for lower electronic states (16 atoms): 11 s on 8 vCPUs (AMD EPYC).", "HSE06-D3(BJ) single point of a molecule in our DFT code, with a search for lower electronic states (16 atoms): 23 s on 8 vCPUs (AMD EPYC).", "HSE06-D3(BJ) single point in our DFT code, with a search for lower electronic states (111 atoms): 895 s on 32 vCPUs (Intel Xeon).", "rev-vdW-DF2 single points on 3 structures in our DFT code, with a search for lower electronic states (127 atoms): 1,724 s on 16 vCPUs (Intel Xeon).", "RPBE single points on 3 structures in our DFT code, with a search for lower electronic states (127 atoms): 957 s on 16 vCPUs (AMD EPYC).", "HSE06-D3(BJ) single points on 3 structures in our DFT code, with a search for lower electronic states (127 atoms): 133 s on one H100.", "r²SCAN+rVV10 force constants by finite differences in our DFT code, 4 runs (111 to 127 atoms): 2,584 to 3,574 s each on 16 vCPUs (AMD EPYC, Intel Xeon).", "r²SCAN+rVV10 force constants by finite differences in our DFT code (16 atoms): 73 s on 8 vCPUs (AMD EPYC)."]}